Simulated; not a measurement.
{"subject": "A step of wet etching: the Si–O bond of Si(OH)₃–OAl(OH)₂(H₂O), attacked in water by water, with 3 further water molecules", "context": "The cluster is a free molecule that stands for one site of a silicate of Al, with no lattice to hold it. A metal starts with at most four neighbours here, fewer than it has in many solids, and so may react far more easily than its film. Its levels include its uptake of water, which is taken to be fast, so they aren't like for like with a nonmetal's. It can take up only the case's own few waters, which it shares with any second metal, so it may still have too few. The etchant is met in rinses and every aqueous bath. Clusters and etchants are crossed systematically, so this needn't be a workable etch, and one step's rate isn't a film's etch rate.", "cluster_smiles": "[OH][Al]([OH])(<-[OH2])[O:2][Si:1](O)(O)O", "etchant_smiles": "[OH2:3]", "numbered_atoms": "1 is the centre, 2 leaves it, and 3 or an atom like it attacks. Protons on N, O, S and halogens are free to move, so the names are of the starting forms.", "total_charge": 0, "method": {"search": "A learned potential (OrbMol-v2), with a correction for the solvent that we fitted to DFT, searched at random for the complexes, intermediates and saddles, with protons passing directly or by way of the other molecules. It kept only paths on which the named etchant breaks the named bond, though a water may bind the centre too, and which leave the cluster's other bonds whole. So an attack by another of the molecules, on another bond or on a capping group may be faster. It also left out structures with a further bridge to a metal, which can be much lower. Most of that search ran on a quicker network that we taught to copy the potential, which then refined the lowest. A second search tried more of the waters on each metal, and other ways of sharing them and their protons, at the minima and saddles of the likelier paths, and a third did so again at those that then seemed to decide the barrier. DFT converged those that seemed clearly lower, and ωB97M-V chose among them. B3LYP-D4 binds each of a metal's ligands about 10 kJ/mol more weakly than ωB97M-V. That, and its liking for H₃O⁺, were then allowed for in choosing those forms, the paths and the side wells. All structures are closed shells, so no path by way of radicals, or of the solid's own electrons and holes, was searched.", "structures_and_vibrations": "B3LYP-D4 in PySCF, in a C-PCM continuum of water with SMD's radii (but at least 2 Å for metals), then converged the lowest candidates, followed each saddle downhill to both its ends by relaxations in short steps, and gave the vibrations, by differences of its forces. Its basis is def2-SVP on H to F, and def2-TZVP on heavier atoms without the main groups' f functions, with diffuse functions on N, chalcogens and halogens. Every structure, vibration and energy here is from DFT or beyond. ", "energies": "Final energies are single points by PySCF, in the def2-TZVPD basis with density fitting, in SMD's continuum of water at 25 °C, with SMD18's radii for Br and I and at least 2 Å for each metal. Elements past Kr have def2's scalar-relativistic core potentials, and there is no other relativity, no spin–orbit coupling and no counterpoise correction. The second continuum is C-PCM, with 1.2 times the van der Waals radii (1.32 Å for H, and at least 2.4 Å for metals) and no surface tensions. The values in a vacuum are on the same structures. There most ions with two or more negative charges don't bind their last electrons, which only the basis holds in. CCSD(T) is a composite estimate of its basis limit in a vacuum, with ωB97M-V's solvation energy added: Hartree–Fock in quadruple zeta, MP2's correlation extrapolated from triple and quadruple zeta (both by PySCF), and Psi4's DLPNO-CCSD(T) less its local MP2 in triple zeta, with its normal cut-offs, but for a tight one on pairs and looser ones on triples. The bases are jun-cc-pV(n+d)Z for H, B to F and Al to Cl, cc-pwCVnZ for the d block, and aug-cc-pwCVnZ less its highest diffuse shell for the heavier p block, with core potentials from Cu on. The d block's outer cores and the heavier p block's d shells are correlated, and other cores are frozen. On 14 small reactions of ours, the local approximation was 0.014 eV (0.6% of their mean size) from canonical CCSD(T) on average, and at most 0.04 eV (3%), and bound every complex a little too weakly.", "charges_and_bond_orders": "Charges, Wiberg's bond orders (both in intrinsic atomic orbitals) and frontier levels are ωB97M-V's in SMD. Atoms are numbered by their lines in that point's own structure, and angles are in degrees.", "free_energies": "A free energy adds to each method's energy the zero-point and thermal terms of a rigid rotor and harmonic oscillator, with Grimme's free-rotor entropy for soft modes, at 1 mol/L. Each state is the lowest arrangement that was found for it, with no symmetry number or entropy of conformers, so values are for one bond. Changes of conformer and of hydrogen bonds, the moves of protons away from an intermediate's centre or within the reactants' and products' complexes, and a metal's uptake of water are all taken to be fast.", "barriers_and_rates": "The barrier is the largest rise in free energy along the path, from the separate reactants, their complex, or any intermediate that is reached before that rise's top. B3LYP-D4, with estimated thermal terms, judges which minima off the path are so reached. But where such a minimum seemed deep enough to raise the barrier, and its way in lay within about 30 kJ/mol of that top, ωB97M-V at 25 °C settles it for all methods. Every method's barrier is along the path that is lowest by ωB97M-V, which needn't be its own lowest. Rates are Eyring's, with no tunnelling or recrossing. The continuum is that of pure water at 25 °C at every temperature, which is a rough stand-in for a hot or concentrated bath, and its own entropy is counted in the energy. Bringing molecules together costs a gas's entropy here, so a barrier from the separate reactants probably grows too fast with temperature, by roughly 15 kJ/mol in 100 K, and these rates give no reliable activation energy."}, "known_errors": "These calculations missed their check against measurements, in every method. On 31 measured rates of molecules in water, ωB97M-V's barriers are 13 kJ/mol (17%) off on average, which is over a hundredfold in rate. It orders 49 of 53 clearly different pairs of molecules' rates rightly, but its differences are about as far off as the measured ones are large. Against 19 etch rates of Si, Ge and their compounds, each taken as one site's barrier, it's 27 kJ/mol (30%) off, and orders only 16 of 21 clear pairs rightly, so it doesn't predict selectivities. Its 22 activation energies are 30 kJ/mol (51%) too low on average. No molecule tested an oxidation, fluoride's attack on Si, or any bond of Si or Ge but Si–O, and nothing tested HfO₂, ZrO₂, a low-k film or any III–V compound but AlN. For Si–O bonds, ωB97M-V's barriers are 13 kJ/mol (19%) too high on average for four methylsiloxanes with H₃O⁺ and OH⁻, but 30 (30%) too low against six etch rates of silica. In our own tests, three new searches in place of the one, with an earlier and less thorough way of following them up, moved 102 barriers by 4 kJ/mol (6%) on average, 13 of them by over 10, and by at most 26. Converging and vibrating the structures again in a triple-zeta basis on every atom moved 21 smaller cases' barriers by 1.2 kJ/mol (1.4%) on average, and by at most 4. The forces leave out the grid's response. Adding it, on a finer grid, moved 34 structures' free energies by 0.3 kJ/mol on average (0.4% of a typical barrier), and by at most 3.", "separate_reactants": {"about": "The zero of every level is the cluster alone at 1 mol/L, and the etchant together with its waters at 13.8 mol/L, which is pure water's 55.3 shared among such clusters, each in the continuum. Its metal has taken up no more water there, so the other levels include any that it then binds.", "cluster": {"centre": "Si6", "centre's_charge": 1.95, "centre's_neighbours": [{"atoms": "Si6–O5", "group": "O(Al), which leaves", "length_ang": 1.6, "bond_order": 0.81, "charge": -1.08, "hydrogen_bonds_accepted": 0}, {"atoms": "Si6–O7", "group": "OH", "length_ang": 1.637, "bond_order": 0.75, "charge": -0.91, "hydrogen_bonds_accepted": 0, "angle_from_the_leaving_atom": 115}, {"atoms": "Si6–O8", "group": "OH", "length_ang": 1.662, "bond_order": 0.68, "charge": -0.89, "hydrogen_bonds_accepted": 1, "angle_from_the_leaving_atom": 104}, {"atoms": "Si6–O9", "group": "OH", "length_ang": 1.637, "bond_order": 0.75, "charge": -0.91, "hydrogen_bonds_accepted": 0, "angle_from_the_leaving_atom": 114}], "highest_filled_eV": -10.998, "lowest_empty_eV": 0.437}, "etchant_with_its_waters": {"molecules": "4 H₂O", "highest_filled_eV": -11.552}}, "mechanism": "associative: the centre takes a new group, and the bond breaks afterwards", "lowest_path_found": [{"point": "the reactants' complex", "molecules": "AlSiH₇O₇ + 4 H₂O", "free_energy_at_25_C_kJ_per_mol": {"ωB97M-V": -17.5, "PBE0-D3(BJ)": -26.4, "r²SCAN-D4": -28.8, "LC-ωPBE-D3(BJ)": -17.4, "ωB97M-V in C-PCM": -20.3}, "energy_without_thermal_terms_by_ωB97M-V_kJ_per_mol": -80.4, "centre": "Si6", "centre's_charge": 1.93, "centre's_neighbours": [{"atoms": "Si6–O5", "group": "O(Al), which leaves", "length_ang": 1.608, "bond_order": 0.79, "charge": -1.07, "hydrogen_bonds_accepted": 0}, {"atoms": "Si6–O7", "group": "OH", "length_ang": 1.642, "bond_order": 0.74, "charge": -0.95, "hydrogen_bonds_accepted": 0, "angle_from_the_leaving_atom": 112}, {"atoms": "Si6–O8", "group": "OH", "length_ang": 1.649, "bond_order": 0.72, "charge": -0.92, "hydrogen_bonds_accepted": 0, "angle_from_the_leaving_atom": 112}, {"atoms": "Si6–O9", "group": "OH", "length_ang": 1.64, "bond_order": 0.74, "charge": -0.94, "hydrogen_bonds_accepted": 0, "angle_from_the_leaving_atom": 112}], "imaginary_modes_counted_as_real_per_cm": ["20i"]}, {"point": "saddle 1", "what": "Between the two ends of its descents, Si6–O12 forms and H21 moves from O11 to O5.", "unstable_mode_per_cm": "145i", "that_mode_mostly_changes": ["Si6–O12"], "free_energy_at_25_C_kJ_per_mol": {"ωB97M-V": 53.3, "PBE0-D3(BJ)": 51.5, "r²SCAN-D4": 45.0, "LC-ωPBE-D3(BJ)": 56.6, "ωB97M-V in C-PCM": 50.4}, "energy_without_thermal_terms_by_ωB97M-V_kJ_per_mol": -7.5, "centre": "Si6", "centre's_charge": 1.91, "centre's_neighbours": [{"atoms": "Si6–O5", "group": "OH(Al), which leaves", "length_ang": 1.75, "bond_order": 0.54, "charge": -0.88, "hydrogen_bonds_accepted": 0}, {"atoms": "Si6–O7", "group": "OH", "length_ang": 1.648, "bond_order": 0.74, "charge": -0.91, "hydrogen_bonds_accepted": 0, "angle_from_the_leaving_atom": 99}, {"atoms": "Si6–O8", "group": "OH", "length_ang": 1.631, "bond_order": 0.77, "charge": -0.93, "hydrogen_bonds_accepted": 0, "angle_from_the_leaving_atom": 100}, {"atoms": "Si6–O9", "group": "OH", "length_ang": 1.632, "bond_order": 0.78, "charge": -0.93, "hydrogen_bonds_accepted": 0, "angle_from_the_leaving_atom": 101}, {"atoms": "Si6–O12", "group": "OH₂", "length_ang": 2.308, "bond_order": 0.2, "charge": -0.72, "hydrogen_bonds_accepted": 0, "angle_from_the_leaving_atom": 180}], "other_changing_bonds": [{"atoms": "O5–H21", "length_ang": 1.024, "bond_order": 0.65}, {"atoms": "O11–H21", "length_ang": 1.56, "bond_order": 0.17}]}, {"point": "intermediate 1", "what": "an adduct", "molecules": "AlSiH₉O₈ + 3 H₂O", "free_energy_at_25_C_kJ_per_mol": {"ωB97M-V": 50.8, "PBE0-D3(BJ)": 49.4, "r²SCAN-D4": 42.9, "LC-ωPBE-D3(BJ)": 53.1, "ωB97M-V in C-PCM": 47.8}, "energy_without_thermal_terms_by_ωB97M-V_kJ_per_mol": -15.3, "centre": "Si6", "centre's_charge": 1.89, "centre's_neighbours": [{"atoms": "Si6–O5", "group": "OH(Al), which leaves", "length_ang": 1.786, "bond_order": 0.5, "charge": -0.87, "hydrogen_bonds_accepted": 0}, {"atoms": "Si6–O7", "group": "OH", "length_ang": 1.659, "bond_order": 0.72, "charge": -0.92, "hydrogen_bonds_accepted": 0, "angle_from_the_leaving_atom": 95}, {"atoms": "Si6–O8", "group": "OH", "length_ang": 1.638, "bond_order": 0.76, "charge": -0.94, "hydrogen_bonds_accepted": 0, "angle_from_the_leaving_atom": 97}, {"atoms": "Si6–O9", "group": "OH", "length_ang": 1.641, "bond_order": 0.76, "charge": -0.94, "hydrogen_bonds_accepted": 0, "angle_from_the_leaving_atom": 98}, {"atoms": "Si6–O12", "group": "OH₂", "length_ang": 2.05, "bond_order": 0.3, "charge": -0.68, "hydrogen_bonds_accepted": 0, "angle_from_the_leaving_atom": 180}]}, {"point": "saddle 2", "what": "Between the two ends of its descents, H26 moves from O13 to O4.", "unstable_mode_per_cm": "540i", "that_mode_mostly_changes": ["O4–H26", "O13–H26"], "free_energy_at_25_C_kJ_per_mol": {"ωB97M-V": 53.3, "PBE0-D3(BJ)": 53.4, "r²SCAN-D4": 41.0, "LC-ωPBE-D3(BJ)": 50.6, "ωB97M-V in C-PCM": 56.2}, "energy_without_thermal_terms_by_ωB97M-V_kJ_per_mol": -7.5, "centre": "Si6", "centre's_charge": 1.89, "centre's_neighbours": [{"atoms": "Si6–O5", "group": "OH(Al), which leaves", "length_ang": 1.733, "bond_order": 0.56, "charge": -0.83, "hydrogen_bonds_accepted": 0}, {"atoms": "Si6–O7", "group": "OH", "length_ang": 1.672, "bond_order": 0.71, "charge": -0.92, "hydrogen_bonds_accepted": 0, "angle_from_the_leaving_atom": 117}, {"atoms": "Si6–O8", "group": "OH", "length_ang": 1.723, "bond_order": 0.62, "charge": -0.96, "hydrogen_bonds_accepted": 0, "angle_from_the_leaving_atom": 93}, {"atoms": "Si6–O9", "group": "OH", "length_ang": 1.672, "bond_order": 0.71, "charge": -0.92, "hydrogen_bonds_accepted": 0, "angle_from_the_leaving_atom": 116}, {"atoms": "Si6–O13", "group": "OH₂", "length_ang": 1.858, "bond_order": 0.44, "charge": -0.78, "hydrogen_bonds_accepted": 0, "angle_from_the_leaving_atom": 87}], "other_changing_bonds": [{"atoms": "O4–H26", "length_ang": 1.22, "bond_order": 0.4}, {"atoms": "O13–H26", "length_ang": 1.188, "bond_order": 0.43}]}, {"point": "intermediate 2", "what": "an adduct", "molecules": "AlSiH₉O₈ + 3 H₂O", "free_energy_at_25_C_kJ_per_mol": {"ωB97M-V": 43.8, "PBE0-D3(BJ)": 38.8, "r²SCAN-D4": 35.0, "LC-ωPBE-D3(BJ)": 43.0, "ωB97M-V in C-PCM": 40.3}, "energy_without_thermal_terms_by_ωB97M-V_kJ_per_mol": -13.9, "centre": "Si6", "centre's_charge": 1.88, "centre's_neighbours": [{"atoms": "Si6–O5", "group": "OH(Al), which leaves", "length_ang": 1.973, "bond_order": 0.35, "charge": -0.86, "hydrogen_bonds_accepted": 0}, {"atoms": "Si6–O7", "group": "OH", "length_ang": 1.725, "bond_order": 0.62, "charge": -0.96, "hydrogen_bonds_accepted": 0, "angle_from_the_leaving_atom": 175}, {"atoms": "Si6–O8", "group": "OH", "length_ang": 1.691, "bond_order": 0.65, "charge": -0.88, "hydrogen_bonds_accepted": 1, "angle_from_the_leaving_atom": 84}, {"atoms": "Si6–O9", "group": "OH", "length_ang": 1.654, "bond_order": 0.74, "charge": -0.94, "hydrogen_bonds_accepted": 0, "angle_from_the_leaving_atom": 89}, {"atoms": "Si6–O13", "group": "OH", "length_ang": 1.675, "bond_order": 0.69, "charge": -0.93, "hydrogen_bonds_accepted": 0, "angle_from_the_leaving_atom": 83}]}, {"point": "saddle 3", "what": "Between the two ends of its descents, Si6–O5 breaks.", "unstable_mode_per_cm": "141i", "that_mode_mostly_changes": ["O5–Si6"], "free_energy_at_25_C_kJ_per_mol": {"ωB97M-V": 46.8, "PBE0-D3(BJ)": 43.6, "r²SCAN-D4": 38.8, "LC-ωPBE-D3(BJ)": 48.7, "ωB97M-V in C-PCM": 40.1}, "energy_without_thermal_terms_by_ωB97M-V_kJ_per_mol": -8.4, "centre": "Si6", "centre's_charge": 1.91, "centre's_neighbours": [{"atoms": "Si6–O5", "group": "OH(Al), which leaves", "length_ang": 2.283, "bond_order": 0.21, "charge": -0.9, "hydrogen_bonds_accepted": 0}, {"atoms": "Si6–O7", "group": "OH", "length_ang": 1.69, "bond_order": 0.67, "charge": -0.94, "hydrogen_bonds_accepted": 0, "angle_from_the_leaving_atom": 175}, {"atoms": "Si6–O8", "group": "OH", "length_ang": 1.674, "bond_order": 0.68, "charge": -0.88, "hydrogen_bonds_accepted": 1, "angle_from_the_leaving_atom": 80}, {"atoms": "Si6–O9", "group": "OH", "length_ang": 1.636, "bond_order": 0.77, "charge": -0.93, "hydrogen_bonds_accepted": 0, "angle_from_the_leaving_atom": 84}, {"atoms": "Si6–O13", "group": "OH", "length_ang": 1.659, "bond_order": 0.71, "charge": -0.92, "hydrogen_bonds_accepted": 0, "angle_from_the_leaving_atom": 78}]}, {"point": "the products' complex", "molecules": "AlH₅O₄ + SiH₄O₄ + 3 H₂O", "free_energy_at_25_C_kJ_per_mol": {"ωB97M-V": 1.7, "PBE0-D3(BJ)": -10.4, "r²SCAN-D4": -11.7, "LC-ωPBE-D3(BJ)": -0.6, "ωB97M-V in C-PCM": -6.0}, "energy_without_thermal_terms_by_ωB97M-V_kJ_per_mol": -49.3, "centre": "Si6", "centre's_charge": 1.95, "centre's_neighbours": [{"atoms": "Si6–O5", "group": "OH(Al), which leaves", "length_ang": 3.679, "bond_order": 0, "charge": -0.93, "hydrogen_bonds_accepted": 1}, {"atoms": "Si6–O7", "group": "OH", "length_ang": 1.623, "bond_order": 0.78, "charge": -0.95, "hydrogen_bonds_accepted": 0}, {"atoms": "Si6–O8", "group": "OH", "length_ang": 1.626, "bond_order": 0.78, "charge": -0.95, "hydrogen_bonds_accepted": 0}, {"atoms": "Si6–O9", "group": "OH", "length_ang": 1.655, "bond_order": 0.69, "charge": -0.89, "hydrogen_bonds_accepted": 1}, {"atoms": "Si6–O12", "group": "OH", "length_ang": 1.638, "bond_order": 0.75, "charge": -0.92, "hydrogen_bonds_accepted": 0}]}], "barrier": {"at_25_C_kJ_per_mol": {"ωB97M-V": 70.8, "PBE0-D3(BJ)": 79.8, "r²SCAN-D4": 73.8, "LC-ωPBE-D3(BJ)": 74.0, "ωB97M-V in C-PCM": 76.5}, "range_over_the_methods_kJ_per_mol": 9.0, "that_range_as_percent_of_ωB97M-V's_barrier": 13, "by_ωB97M-V_it_runs": "from the reactants' complex to saddle 1", "its_parts_by_ωB97M-V_kJ_per_mol": {"energy_in_a_vacuum": 66.1, "the_continuum": 6.9, "zero_point_energy": -2.6, "thermal_enthalpy": -0.6, "minus_T_times_entropy": 1.1}, "the_same_rise_by_the_structures'_B3LYP-D4_kJ_per_mol": 86.5}, "rates": [{"celsius": 25, "barrier_by_ωB97M-V_kJ_per_mol": 70.8, "log10_of_the_rate_per_second_in_pure_water": {"ωB97M-V": 0.4, "PBE0-D3(BJ)": -1.2, "r²SCAN-D4": -0.1, "LC-ωPBE-D3(BJ)": -0.2, "ωB97M-V in C-PCM": -0.6}}, {"celsius": 80, "barrier_by_ωB97M-V_kJ_per_mol": 71.9, "log10_of_the_rate_per_second_in_pure_water": {"ωB97M-V": 2.2, "PBE0-D3(BJ)": 0.9, "r²SCAN-D4": 1.9, "LC-ωPBE-D3(BJ)": 1.9, "ωB97M-V in C-PCM": 1.4}}, {"celsius": 160, "barrier_by_ωB97M-V_kJ_per_mol": 81.2, "log10_of_the_rate_per_second_in_pure_water": {"ωB97M-V": 3.2, "PBE0-D3(BJ)": 3.0, "r²SCAN-D4": 4.0, "LC-ωPBE-D3(BJ)": 3.0, "ωB97M-V in C-PCM": 2.8}}], "another_path": {"mechanism": "associative: the centre takes a new group, and the bond breaks afterwards", "points": ["the reactants' complex", {"point": "saddle 4", "what": "Between the two ends of its descents, Si6–O13 forms and H26 moves from O13 to O4.", "unstable_mode_per_cm": "498i", "that_mode_mostly_changes": ["O4–H26", "O13–H26"], "free_energy_at_25_C_kJ_per_mol": {"ωB97M-V": 61.4, "PBE0-D3(BJ)": 62.3, "r²SCAN-D4": 49.7, "LC-ωPBE-D3(BJ)": 59.2, "ωB97M-V in C-PCM": 66.0}, "energy_without_thermal_terms_by_ωB97M-V_kJ_per_mol": -0.2, "centre": "Si6", "centre's_charge": 1.89, "centre's_neighbours": [{"atoms": "Si6–O5", "group": "OH(Al), which leaves", "length_ang": 1.73, "bond_order": 0.56, "charge": -0.84, "hydrogen_bonds_accepted": 0}, {"atoms": "Si6–O7", "group": "OH", "length_ang": 1.67, "bond_order": 0.71, "charge": -0.92, "hydrogen_bonds_accepted": 0, "angle_from_the_leaving_atom": 116}, {"atoms": "Si6–O8", "group": "OH", "length_ang": 1.716, "bond_order": 0.62, "charge": -0.96, "hydrogen_bonds_accepted": 0, "angle_from_the_leaving_atom": 89}, {"atoms": "Si6–O9", "group": "OH", "length_ang": 1.673, "bond_order": 0.72, "charge": -0.92, "hydrogen_bonds_accepted": 0, "angle_from_the_leaving_atom": 124}, {"atoms": "Si6–O13", "group": "OH₂", "length_ang": 1.879, "bond_order": 0.44, "charge": -0.78, "hydrogen_bonds_accepted": 0, "angle_from_the_leaving_atom": 83}], "other_changing_bonds": [{"atoms": "O4–H26", "length_ang": 1.225, "bond_order": 0.39}, {"atoms": "O13–H26", "length_ang": 1.178, "bond_order": 0.44}]}, "intermediate 2", "saddle 3", "the products' complex"], "barrier_at_25_C_kJ_per_mol": {"ωB97M-V": 78.9, "PBE0-D3(BJ)": 88.7, "r²SCAN-D4": 78.5, "LC-ωPBE-D3(BJ)": 76.6, "ωB97M-V in C-PCM": 86.4}}, "net_reaction": {"about": "That bond's reaction with the neutral reagent, between separate molecules in the continuum with no explicit water, each at 1 mol/L but for water, which is pure. Against eight measured equilibria, ωB97M-V's net reactions are 28 kJ/mol (109%) too favourable for the four in which HF replaces a borate's OH, and 6 (47%) off on average for the rest.", "smiles": "O + [OH][Al]([OH])(<-[OH2])[O][Si](O)(O)O >> O[Si](O)(O)O + [OH][Al]([OH])([OH])<-[OH2]", "free_energy_at_25_C_kJ_per_mol": {"ωB97M-V": 16.0, "PBE0-D3(BJ)": 18.4, "r²SCAN-D4": 17.6, "LC-ωPBE-D3(BJ)": 17.9, "CCSD(T)": 17.4, "ωB97M-V in C-PCM": 22.9}, "energy_without_thermal_terms_by_ωB97M-V_kJ_per_mol": 41.8}, "other_saddles_or_held_points": {"about": "These are the structures' own B3LYP-D4 energies, with no thermal terms, above the reactants' complex. None is on the paths above.", "list": [{"between": ["the products' complex", "intermediate 1"], "is_a_saddle": true, "energy_kJ_per_mol": 104.6, "changing_bonds_ang": ["O–Si 1.98", "O–H 1.13", "O–H 1.05", "O–H 1.32", "O–H 1.47"]}]}, "starts_in_the_search": 9851, "series": ["Si(OH)₃ bound to a metal through O, in which what changes is the group that leaves", "Si(OH)₃–OAl(OH)₂(H₂O) with each etchant"], "structures_ang": {"the separate cluster": ["O 0.134 1.216 2.750", "Al 0.740 0.417 1.334", "O 2.472 0.324 1.316", "O 0.028 -1.332 1.302", "O 0.112 0.955 -0.204", "Si -0.574 0.390 -1.535", "O 0.335 0.539 -2.889", "O -0.872 -1.205 -1.175", "O -1.940 1.174 -1.977", "H -0.822 1.285 2.871", "H 2.945 0.291 2.158", "H -0.344 -1.583 0.410", "H 0.518 -2.089 1.665", "H 1.223 0.153 -2.888", "H -1.303 -1.795 -1.811", "H -2.653 1.261 -1.327"], "the reactants' complex": ["O -1.310 1.790 -1.419", "Al -1.307 0.369 -0.395", "O -2.828 -0.378 0.032", "O -0.316 -0.913 -1.290", "O -0.443 0.730 1.065", "Si 1.011 0.776 1.750", "O 1.924 1.998 1.143", "O 0.926 1.018 3.379", "O 1.802 -0.651 1.577", "O -2.240 -2.534 1.581", "O 1.859 0.013 -2.363", "O 1.277 2.517 -1.472", "O 0.243 -2.689 0.569", "H -1.758 1.760 -2.276", "H -3.458 -0.596 -0.667", "H 0.531 -0.588 -1.751", "H -0.059 -1.689 -0.707", "H 1.754 2.244 0.201", "H 0.617 1.883 3.685", "H 1.282 -1.427 1.265", "H -2.269 -2.245 2.505", "H -2.529 -1.744 1.051", "H 1.869 -0.033 -3.331", "H 1.770 0.975 -2.144", "H 0.289 2.388 -1.524", "H 1.474 3.361 -1.906", "H 0.537 -3.602 0.430", "H -0.649 -2.733 1.013"], "saddle 1": ["O 2.072 0.767 1.831", "Al 1.719 -0.270 0.467", "O 2.818 -0.142 -0.899", "O 1.328 -1.936 0.836", "O 0.124 0.343 -0.210", "Si -0.542 0.286 -1.827", "O -1.293 1.753 -1.854", "O 0.838 0.134 -2.683", "O -1.536 -1.003 -1.702", "O -1.371 -2.278 0.684", "O -1.641 0.415 1.671", "O -1.409 0.217 -3.965", "O 0.080 1.034 3.620", "H 2.948 0.713 2.239", "H 3.411 0.622 -0.925", "H 1.906 -2.459 1.407", "H -0.385 -2.260 0.790", "H -1.076 2.344 -1.116", "H 1.671 0.058 -2.142", "H -1.494 -1.511 -0.846", "H -0.594 0.427 0.515", "H -1.666 -1.504 1.202", "H -2.346 1.076 1.591", "H -1.104 0.665 2.475", "H -1.115 0.969 -4.504", "H -2.378 0.280 -3.961", "H 0.164 0.334 4.285", "H 0.871 0.927 3.023"], "intermediate 1": ["O 2.139 0.624 1.860", "Al 1.701 -0.322 0.452", "O 2.811 -0.227 -0.906", "O 1.266 -1.955 0.902", "O 0.133 0.302 -0.263", "Si -0.551 0.283 -1.913", "O -1.274 1.772 -1.802", "O 0.878 0.163 -2.706", "O -1.516 -1.033 -1.731", "O -1.433 -2.253 0.713", "O -1.650 0.433 1.657", "O -1.325 0.271 -3.812", "O 0.118 0.903 3.620", "H 2.574 1.477 1.719", "H 3.502 0.449 -0.887", "H 1.849 -2.479 1.468", "H -0.449 -2.253 0.834", "H -1.065 2.269 -0.998", "H 1.689 0.070 -2.139", "H -1.484 -1.499 -0.855", "H -0.576 0.411 0.450", "H -1.716 -1.452 1.196", "H -2.331 1.122 1.615", "H -1.093 0.631 2.459", "H -1.002 0.991 -4.381", "H -2.295 0.313 -3.856", "H 0.187 0.192 4.275", "H 0.913 0.794 3.028"], "saddle 2": ["O -0.296 -2.928 -2.497", "Al 1.266 -0.050 -0.519", "O 2.929 0.482 -0.307", "O 0.523 -1.334 0.552", "O 0.777 1.219 0.941", "Si -0.547 1.591 1.995", "O -1.911 2.268 1.306", "O 0.115 3.126 2.412", "O -0.420 1.010 3.558", "O -2.014 -0.928 -1.886", "O 0.124 0.684 -1.668", "O 1.735 -1.392 -1.878", "O -1.263 -0.050 1.496", "H -1.025 -2.285 -2.287", "H 3.586 0.159 -0.937", "H 1.460 1.907 0.999", "H -1.264 -0.270 -1.828", "H 0.282 -2.180 0.147", "H 0.741 3.114 3.148", "H -0.756 0.111 3.684", "H -0.233 1.539 -1.392", "H -1.942 3.231 1.393", "H 0.998 -2.034 -2.138", "H 2.523 -1.930 -1.699", "H -2.567 -0.629 -2.622", "H -0.446 -0.795 1.061", "H -0.407 -3.659 -1.868", "H -1.969 0.020 0.834"], "intermediate 2": ["O -0.652 -0.018 2.408", "Al -0.716 0.546 0.762", "O -2.103 1.459 0.240", "O 0.708 1.600 0.388", "O -0.429 -0.966 -0.157", "Si 0.169 -2.814 0.193", "O 0.638 -4.464 0.373", "O 1.687 -2.238 -0.281", "O -0.266 -2.614 1.777", "O -2.087 3.482 -1.524", "O 0.487 3.867 -0.827", "O 2.784 0.215 -0.238", "O -0.919 -3.171 -1.029", "H -1.269 0.314 3.073", "H -2.170 2.736 -0.870", "H 1.566 1.121 0.110", "H -0.450 3.836 -1.162", "H 1.082 -4.666 1.208", "H 2.351 -2.942 -0.317", "H -0.476 -1.707 2.105", "H 0.637 2.492 -0.103", "H -2.697 4.168 -1.211", "H -0.501 -0.856 -1.118", "H -2.985 1.132 0.466", "H 2.390 -0.699 -0.282", "H 3.115 0.396 -1.131", "H -0.939 -4.118 -1.234", "H 1.047 3.912 -1.617"], "saddle 3": ["O -0.649 -0.092 2.276", "Al -0.738 0.567 0.660", "O -2.095 1.596 0.272", "O 0.712 1.628 0.349", "O -0.531 -0.901 -0.292", "Si 0.174 -3.019 0.188", "O 0.639 -4.628 0.407", "O 1.639 -2.321 -0.225", "O -0.384 -2.686 1.689", "O -2.062 3.570 -1.539", "O 0.593 3.750 -1.123", "O 2.772 0.145 -0.147", "O -0.870 -3.284 -1.073", "H -1.090 0.322 3.028", "H -2.147 2.846 -0.860", "H 1.565 1.120 0.128", "H -0.381 3.817 -1.318", "H 1.086 -4.830 1.241", "H 2.361 -2.966 -0.265", "H -0.539 -1.748 1.972", "H 0.671 2.473 -0.218", "H -2.596 4.304 -1.200", "H -0.526 -0.818 -1.255", "H -2.984 1.271 0.471", "H 2.347 -0.750 -0.198", "H 3.154 0.298 -1.025", "H -0.935 -4.220 -1.316", "H 0.815 4.553 -0.626"], "the products' complex": ["O 1.243 1.367 2.332", "Al 0.489 0.934 0.813", "O 1.579 0.720 -0.548", "O -0.346 -0.627 1.235", "O -0.740 2.017 0.182", "Si -0.893 0.612 -3.214", "O -1.748 1.552 -2.204", "O 0.715 0.773 -3.028", "O -1.400 -0.939 -2.940", "O -2.023 -1.746 -0.389", "O 0.718 -2.352 2.849", "O -1.283 0.927 -4.774", "O 1.865 -0.375 4.278", "H 1.789 2.164 2.362", "H 2.324 0.113 -0.444", "H 0.070 -1.337 1.833", "H -1.008 -1.060 0.599", "H -1.381 1.741 -1.287", "H 1.080 0.748 -2.091", "H -1.841 -1.463 -1.318", "H -1.434 2.320 0.784", "H -2.934 -1.467 -0.210", "H 1.221 -1.723 3.434", "H 1.391 -2.900 2.417", "H -0.981 -1.658 -3.437", "H -0.985 1.762 -5.166", "H 2.830 -0.411 4.358", "H 1.684 0.309 3.575"], "saddle 4": ["O -0.315 -2.994 -2.297", "Al 1.355 -0.106 -0.442", "O 3.025 0.424 -0.300", "O 0.666 -1.355 0.691", "O 0.935 1.216 1.022", "Si -0.503 1.768 1.807", "O -1.872 1.881 0.856", "O 0.003 3.383 1.526", "O -0.623 2.003 3.459", "O -1.990 -0.983 -1.603", "O 0.179 0.611 -1.563", "O 1.763 -1.481 -1.785", "O -0.778 -0.069 2.093", "H -0.421 -3.247 -3.227", "H 3.659 0.072 -0.937", "H 1.571 1.945 0.934", "H -1.231 -0.334 -1.605", "H 0.322 -2.180 0.317", "H -0.457 4.047 2.056", "H -0.838 1.209 3.968", "H -0.167 1.479 -1.315", "H -2.364 1.062 0.698", "H 1.002 -2.099 -2.036", "H 2.527 -2.048 -1.596", "H -2.599 -0.670 -2.287", "H -0.140 -0.808 1.435", "H -1.033 -2.331 -2.117", "H -1.677 -0.395 2.246"]}, "run_times": ["search by a learned potential (OrbMol-v2) plus a model of solvation (28 atoms): 578 s on 32 vCPUs (Intel Xeon).", "convergence of saddles, with the descents to their ends, by B3LYP-D4 in C-PCM water, in PySCF, 9 runs (28 atoms): 529 to 1,093 s each on 8 vCPUs (AMD EPYC, Intel Xeon).", "relaxation of the lowest candidates by B3LYP-D4 in C-PCM water, in PySCF, 7 runs (16 to 28 atoms): 190 to 2,130 s each on 8 vCPUs (AMD EPYC).", "search by a learned potential (OrbMol-v2) plus a model of solvation, 5 runs (12 to 28 atoms): 147 to 2,669 s each on 16 vCPUs (AMD EPYC, Intel Xeon).", "vibrations by B3LYP-D4 in C-PCM water, in PySCF, 10 runs (28 atoms): 426 to 757 s each on 32 vCPUs (AMD EPYC, Intel Xeon).", "def2-TZVPD single points in PySCF, in four functionals in SMD water, and in ωB97M-V also in C-PCM and a vacuum, 13 runs (28 atoms): 494 to 1,029 s each on 8 vCPUs (AMD EPYC, Intel Xeon).", "vibrations by B3LYP-D4 in C-PCM water, in PySCF (16 atoms): 237 s on 16 vCPUs (AMD EPYC).", "relaxation of the lowest candidates by B3LYP-D4 in C-PCM water, in PySCF, 4 runs (3 to 12 atoms): 17 to 145 s each on 4 vCPUs (AMD EPYC).", "vibrations by B3LYP-D4 in C-PCM water, in PySCF, 4 runs (3 to 12 atoms): 7 to 235 s each on 4 vCPUs (AMD EPYC, Intel Xeon).", "search by a learned potential (OrbMol-v2) plus a model of solvation, 3 runs (3 to 10 atoms): 10 to 229 s each on 4 vCPUs (AMD EPYC).", "def2-TZVPD single points in PySCF, in four functionals in SMD water, and in ωB97M-V also in C-PCM and a vacuum, 5 runs (3 to 16 atoms): 18 to 324 s each on 4 vCPUs (AMD EPYC, Intel Xeon)."]}